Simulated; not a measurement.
{"formula": "Mo3Ge", "space_group": "Pm-3n", "property": "orbital make-up of the electronic states", "method": {"name": "r²SCAN, with Löwdin's projections of the states", "program": "our DFT code", "known_error": "In our tests on 61 crystals, our DFT code and VASP agreed within 0.05 eV on a centre and 1 point on a share nine times in ten, but another choice of orbitals often changes a share by 10 to 60% of itself, and typically moves a centre by 0.1 eV, or by 0.3 for an early metal's d and 0.7 for a metal's p."}, "notes": ["Our DFT code projects the states on free atoms' orbitals, made orthogonal by Löwdin's method, and our own script averages over energy, so counts and shares are approximate.", "A shell's centre is the mean energy of the middle 80% of its filled states, over all its element's atoms, and its marks are the means around their 10% and 90% points. Its count includes its share of the bonds, so a formally empty shell has one too.", "Energies are from the Fermi level, and states are counted down to −17 eV. A shell may have gaps between its marks, so its centre is a mean and needn't be a level. Weight in a distant band can pull a mark far out, and the centre too.", "Densities of states are of both spins, and are converged to about 5%, except beside narrow peaks and in dips. Those at the Fermi level are averaged over about 0.1 eV, so beside a steep edge they take in its tail.", "The rest of the states lies in shells that aren't named, such as most elements' outer s, or in no orbital, as between the atoms. Most metals' empty p shells aren't projected on, so their neighbours' counts and shares take in part of that weight."], "values": {"filled_shells": {"Mo 4d": {"electrons_per_atom": 5.3, "centre_eV": -3.09, "lower_mark_eV": -5.5, "upper_mark_eV": -1.0}, "Ge 4s": {"electrons_per_atom": 1.2, "centre_eV": -10.4, "lower_mark_eV": -10.9, "upper_mark_eV": -7.0}, "Ge 4p": {"electrons_per_atom": 2.8, "centre_eV": -4.52, "lower_mark_eV": -6.2, "upper_mark_eV": -1.8}}, "states_at_the_fermi_level_per_eV_per_atom": 0.46, "mean_states_per_eV_per_atom_in_ranges_from_the_fermi_level": {"−1.5 to 0 eV": 0.46, "−0.3 to 0 eV": 0.47, "0 to 0.3 eV": 0.49, "0 to 1.5 eV": 0.71}, "shares_at_the_fermi_level_percent": {"Mo 4d": 90, "Ge 4p": 6, "the rest": 5}, "states_at_the_fermi_level_per_eV_per_atom_of_its_element": {"Mo 4d": 0.55, "Ge 4s": 0.008, "Ge 4p": 0.1}}, "structure": {"cell": {"a": 4.934}, "sites": [["Mo", "6c", 0.25, 0, 0.5], ["Ge", "2a", 0, 0, 0]], "relaxed_in": "r²SCAN", "starting_structure": "a calculated one from the Materials Project"}, "ground_state": {"method": "r²SCAN", "program": "our DFT code", "energy_above_hull_meV_per_atom": 0, "magnetic_order": "none"}, "notes_on_the_results": {"notes": ["Within 1.5 eV of the Fermi level the density of states, per eV and atom and averaged over about 0.1 eV, is highest (1.58) at the lower end of that range. Within 1.5 eV of the Fermi level it is lowest (0.24) at −1.10 eV."]}, "run_times": {"this_property": ["Our DFT code, r²SCAN single point with density of states (8 atoms, 7×7×7 k-mesh, 13×13×13 k-mesh for the density of states): 12 s on 4 vCPUs (AMD EPYC)."]}}